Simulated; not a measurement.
{"formula": "PbBAsO5", "space_group": "P3_1", "property": "Seebeck coefficient against doping and temperature", "of": {"carriers": "electrons"}, "method": {"name": "Boltzmann equation at a constant relaxation time, on r²SCAN's bands with spin–orbit coupling", "program": "The DFT code and BoltzTraP2 26.3.1", "known_error": "In our only tests with gaps over 1 eV in r²SCAN, on three oxides and TiCoSb, whose gaps reach 2.2 eV, it fell short of all 14 measured coefficients, typically by a third."}, "notes": ["BoltzTraP2 interpolated the bands from 212 k-points that symmetry leaves distinct, and misses further points near the edges by about 1 meV.", "Each mass is that of one parabolic band with as many electrons and the same conductivity or Seebeck coefficient.", "The values without an axis are for grains of all orientations side by side.", "While one sign of carrier conducts, the coefficient depends on how the relaxation time changes with energy, and not on its length. The second set of values has scattering in proportion to the density of states, which in doped crystals missed measurements by more, nearly always falling short, and sometimes had the wrong sign.", "The highest power factor is sought among the dopings of 10¹⁷ to 10²¹ per cm³ that give the coefficient the carriers' own sign, and leave the Fermi level within 0.5 eV of the gap.", "Doping only moves the Fermi level in the static crystal's bands, which is crude at 10²¹ per cm³. Phonon drag and polarons are left out, and whether the crystal can be so doped or so heated isn't calculated.", "The remaining notes are on the crystal's structure and ground state.", "The gap in r²SCAN is typically 20 to 30% too narrow, by our tests.", "With spin–orbit coupling a gap in r²SCAN is usually too narrow, so it needn't be nearer the real one than the gap without."], "values": {"net_doping_per_cm3": [1e+18, 1e+19, 1e+20, 1e+21], "seebeck_coefficient_microvolt_per_K": {"300 K": [-585, -388, -198, -50], "600 K": [-666, -467, -271, -91], "900 K": [-709, -511, -314, -126]}, "seebeck_coefficient_with_scattering_by_density_of_states_microvolt_per_K": {"300 K": [-530, -333, -147, -25], "600 K": [-615, -417, -222, -55], "900 K": [-662, -464, -268, -84]}, "seebeck_coefficient_by_axis_microvolt_per_K": {"a": {"300 K": [-581, -383, -192, -39], "600 K": [-655, -457, -260, -78], "900 K": [-698, -499, -302, -114]}, "c": {"300 K": [-593, -395, -206, -62], "600 K": [-680, -482, -286, -106], "900 K": [-724, -526, -328, -138]}}, "conductivity_over_relaxation_time_1e18_per_ohm_m_s": {"300 K": [0.027, 0.27, 2.6, 19], "600 K": [0.022, 0.22, 2.1, 16], "900 K": [0.018, 0.18, 1.7, 14]}, "conductivity_over_relaxation_time_by_axis_1e18_per_ohm_m_s": {"a": {"300 K": [0.025, 0.25, 2.4, 16], "600 K": [0.019, 0.19, 1.9, 13], "900 K": [0.015, 0.15, 1.4, 11]}, "c": {"300 K": [0.031, 0.31, 3.0, 26], "600 K": [0.028, 0.28, 2.7, 23], "900 K": [0.024, 0.24, 2.3, 20]}}, "fermi_level_above_the_conduction_band_bottom_eV": {"300 K": [-0.11, -0.05, 0.02, 0.15], "600 K": [-0.29, -0.17, -0.04, 0.13], "900 K": [-0.48, -0.3, -0.12, 0.1]}, "conductivity_mass_in_electron_masses": {"300 K": [1.0, 1.0, 1.1, 1.5], "600 K": [1.3, 1.3, 1.3, 1.7], "900 K": [1.6, 1.6, 1.6, 2.0]}, "seebeck_mass_in_electron_masses": {"300 K": [2.0, 2.0, 2.0, 1.7], "600 K": [1.9, 1.9, 1.9, 1.6], "900 K": [1.8, 1.8, 1.8, 1.6]}, "highest_power_factor_over_relaxation_time_1e10_W_per_m_K2_s": {"300 K": 11, "600 K": 20, "900 K": 25}, "doping_at_that_power_factor_per_cm3": {"300 K": 2e+20, "600 K": 3e+20, "900 K": 5e+20}, "seebeck_coefficient_at_that_power_factor_microvolt_per_K": {"300 K": -149, "600 K": -174, "900 K": -183}, "gap_of_these_bands_eV": 3.98}, "structure": {"cell": {"a": 7.157, "c": 6.932}, "sites": [["Pb", "3a", 0.0029, 0.3994, 0], ["B", "3a", 0.1064, 0.0932, 0.3545], ["As", "3a", 0.0042, 0.4066, 0.4994], ["O", "3a", 0.0533, 0.0079, 0.548], ["O", "3a", 0.1321, 0.3174, 0.3435], ["O", "3a", 0.1634, 0.5879, 0.6609], ["O", "3a", 0.337, 0.1538, 0.3082], ["O", "3a", 0.5326, 0.3954, 0.6831]], "relaxed_in": "r²SCAN", "starting_structure": "a calculated one from the Materials Project"}, "ground_state": {"method": "r²SCAN", "program": "dft", "energy_above_hull_meV_per_atom": 3, "magnetic_order": "none"}, "notes_on_the_results": {"notes": ["The bands have a gap of 3.98 eV, against a gap of 4.29 eV without spin–orbit coupling.", "Within 0.3 eV of their bottom, the conduction bands have minima at L (3 valleys) and at a point near k = (0.4, −0.25, 0.43) (6 valleys, in one spin–orbit branch, 0.29 eV higher). Here k is in the reciprocal axes of the conventional cell. Valleys with a barrier of under 15 meV between them count as one. Where the coupling parts the spins, a valley that is named for a point may lie beside it."]}, "run_times": {"this_property": ["r²SCAN+SOC single point with band energies, 3 runs (24 atoms, 4×4×4 k-mesh): from 50 s (bands at 28 k-points) to 2.2 min (bands at 163 k-points) on 16 vCPUs (Intel Xeon), summing to 4.7 min.", "BoltzTraP2, band interpolation and Boltzmann transport (24 atoms, 24 bands, 212 irreducible k-points): 8 s on 4 vCPUs (AMD EPYC).", "BoltzTraP2, band interpolation and search for valleys (24 atoms, 24 bands, 212 irreducible k-points): 3 s on 4 vCPUs (AMD EPYC).", "Together these used 75 vCPU-minutes."]}}